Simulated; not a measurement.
{"material": "Fm-3m NdSe(100) on Fd-3m LiZn(100)", "family": "joints between two conductors", "design": {"substrate": "LiZn", "film": "NdSe", "fit": 1}, "method": "One abrupt interface between two stoichiometric slabs in vacuum, at 0 K, with the film strained to the substrate. Indices are on the axes of each space group's standard setting. Each crystal was relaxed beforehand in r²SCAN+rVV10 in VASP. The learned potential PET-MAD ranked its faces and endings, and with D3 chose the arrangement, and but for magnetic metals and some other magnets set the film's thinning and inner displacements and each slab's far face, which DFT holds as they are. r²SCAN+rVV10 in our DFT code (PAW, 480 eV, dipole correction) relaxed up to 6 Å on each side of the interface, and the same atoms of each slab alone, for up to three pairs of endings. The values are those of the pair with the highest work of separation less the cost of its two cuts, which is the potential's less what the bare slabs gain in DFT.", "check_against_measurements": {"summary": "The works were compared with published values for 30 pairs. The 6 pairs of solid elements, whose values rest on estimated surface energies, were 0.27 J/m² off (root mean square), but the 24 of a metal on a carbide, nitride or boride, mostly measured as liquid drops and then raised by 28% (the median by which the solid metals' calculated surface energies exceed their liquids' measured surface tensions), were 1.3 J/m² too high on average, and their differences hardly beat predicting none (1.15 against 1.26 J/m²). The work functions of 41 faces, nearly all of elements, were 0.31 eV off, and 0.11 eV too low on average. Works between other compounds, and the distance, are unchecked. About a fifth of the library was added after this comparison: most of its magnets, ordered alloys and semimetals, every crystal of over 24 atoms, and those with Pr, Nd or a noble gas.", "properties": {"work of separation": {"bar": "missed, with an error in a change of 1.18 J/m², against a bar of 0.45 and 1.44 for predicting no change", "least_change_taken_as_resolved": "1.45 J/m²"}, "contact potential": {"bar": "missed, with an error in a change of 0.41 eV, against a bar of 0.30 and 0.82 for predicting no change", "least_change_taken_as_resolved": "0.45 eV"}}}, "warnings": ["The 4f electrons of Nd are held in the core, as for a trivalent atom, by pslibrary's PAW files with an added f projector that was set by agreement with VASP.", "Nothing tests how far the two crystals would react in time, or whether this interface could be grown. Other faces, endings or oxygen contents can give very different values."], "substrate": {"formula": "LiZn", "space_group": "Fd-3m", "lattice_lengths_A": [6.076, 6.076, 6.076], "face": "(100)", "cells_in_the_ending": 1, "outer_planes_before_relaxing": "LiZn, LiZn at 1.5 Å", "on_the_relaxed_bare_face": "each element's outermost atom lies at a depth of 0.0 Å for Li and 0.5 Å for Zn", "bare_work_function_eV": 3.39}, "film": {"formula": "NdSe", "space_group": "Fm-3m", "lattice_lengths_A": [5.956, 5.956, 5.956], "face": "(100)", "cells_in_the_ending": 1, "outer_planes_before_relaxing": "NdSe, NdSe at 3.0 Å", "on_the_relaxed_bare_face": "each element's outermost atom lies at a depth of 0.0 Å for Se and 0.4 Å for Nd", "note": "The lattice lengths are the unstrained crystal's, and the bare levels the strained film's.", "bare_work_function_eV": 2.58}, "fit": "1 cell of NdSe(100) on 1 of LiZn(100), with [01-1] along [011], in 18.5 Å² and 24 atoms; the film is strained by +2.0% and +2.0% in the plane and −0.3% along its normal", "values": {"work_of_separation_J_per_m2": 1.24, "shortest_distance_across_A": 2.52, "contact_potential_eV": -0.81}, "standard_errors": {}, "definitions": {"work_of_separation_J_per_m2": "The energy to part the interface into two relaxed slabs, with the film still strained.", "shortest_distance_across_A": "The shortest distance between an atom of the substrate and one of the film.", "contact_potential_eV": "The film's work function less the substrate's, on the bare faces that join."}, "search": ["the learned potential PET-MAD, with D3's dispersion, relaxed 32 placings, and has a work of separation of 1.13 J/m² for this one", "LiZn ends, before relaxing and in one cell of its face, in LiZn, LiZn at 1.5 Å", "NdSe ends, before relaxing and in one cell of its face, in NdSe, NdSe at 3.0 Å", "the potential has no spin, and was given La in place of Nd"], "other_endings": [], "bonding": "shortest distance across 2.52 Å (Se–Li, the film's atom first); contacts within 1.17 times their covalent radii and 0.7 Å of both atoms' shortest: Se–Li 5.4 per nm² at 2.52 Å, Nd–Zn 5.4 per nm² at 3.03 Å", "structure": {"cell_A": [[4.297, 0.0, 0.0], [0.0, 4.297, 0.0], [0.0, 0.0, 36.0]], "symbols": "Li Zn Li Zn Li Zn Li Zn Li Zn Li Zn Li Zn Li Zn Nd Se Nd Se Nd Se Nd Se", "substrate_atoms": 16, "positions_from_the_learned_potential_A": [[2.15, 0.0, 6.53], [4.29, 2.15, 6.97], [2.15, 2.15, 8.37], [4.3, 0.0, 8.27], [4.3, 2.15, 9.87], [2.15, 0.0, 9.79], [0.0, 4.3, 11.3], [2.15, 2.15, 11.31], [2.15, 0.0, 12.8], [4.3, 2.15, 12.79], [2.14, 2.15, 14.24], [0.0, 0.0, 14.3], [4.29, 2.15, 15.75], [2.15, 0.01, 15.8], [0.01, 0.01, 17.72], [2.14, 2.16, 17.08], [4.28, 4.29, 29.18], [2.13, 2.14, 29.47], [2.13, 2.14, 26.31], [4.28, 4.29, 26.28], [4.28, 4.29, 23.3], [2.13, 2.14, 23.22], [2.12, 2.14, 20.14], [4.27, 4.29, 20.27]], "relaxed_positions_A": [[2.15, 0.0, 6.53], [4.29, 2.15, 6.97], [2.15, 2.15, 8.37], [4.3, 0.0, 8.27], [4.3, 2.15, 9.87], [2.15, 0.0, 9.79], [0.0, 4.3, 11.3], [2.15, 2.15, 11.31], [2.15, 0.0, 12.79], [4.29, 2.15, 12.82], [2.14, 2.15, 14.29], [-0.0, -0.0, 14.35], [4.29, 2.15, 15.8], [2.15, -0.0, 15.87], [-0.0, -0.0, 17.75], [2.14, 2.15, 17.13], [4.28, 4.29, 29.01], [2.13, 2.14, 29.3], [2.13, 2.14, 26.14], [4.28, 4.29, 26.11], [4.28, 4.29, 23.23], [2.13, 2.14, 23.13], [2.14, 2.14, 20.16], [4.28, 4.29, 20.27]], "largest_force_eV_per_A": 0.024}, "run_times": ["structure search with the learned potential PET-MAD and D3 (24 atoms): 88 s on 16 vCPUs (AMD EPYC).", "r²SCAN+rVV10 relaxation of a slab in our DFT code, 3 runs (8 to 24 atoms): 17 to 61 s each on 16 vCPUs (AMD EPYC, Intel Xeon).", "r²SCAN+rVV10 single point of a slab in our DFT code, 3 runs (8 to 24 atoms): 10 to 47 s each on 16 vCPUs (Intel Xeon)."]}